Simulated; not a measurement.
{"formula": "TlCrF4", "space_group": "C2/c", "property": "a calculation that gave no result", "of": {"calculation": "magnetocrystalline anisotropy", "settings": {"functional": "r2SCAN", "self-consistent": false}}, "method": {"name": "magnetocrystalline anisotropy, for the crystal as relaxed in r²SCAN+U (U = 1 eV on Cr)", "program": "dft"}, "notes": ["The remaining notes are on the crystal's structure and ground state.", "In our tests on five chlorides and bromides, the gap in r²SCAN with a U was up to 1.5 eV too narrow. We have tested no fluoride, whose gap may be several eV too narrow.", "r²SCAN+U can choose the wrong magnetic order, or give one to a crystal that really has none."], "caution": "The crystal's structure or ground state is in some doubt; see the notes after the results.", "structure": {"cell": {"a": 13.883, "b": 5.204, "c": 5.223, "beta": 111.88}, "sites": [["Tl", "4e", 0, 0.2373, 0.25], ["Cr", "4c", 0.25, 0.25, 0], ["F", "8f", 0.1082, 0.3349, 0.8392], ["F", "8f", 0.2199, 0.0582, 0.2773]], "relaxed_in": "r²SCAN+U (U = 1 eV on Cr)", "starting_structure": "a calculated one, made by putting other elements into a structure from the Materials Project or the Crystallography Open Database and relaxing it with the learned potential PET-OMat"}, "ground_state": {"method": "r²SCAN+U", "program": "dft", "energy_above_hull_meV_per_atom": 0, "magnetic_order": "antiferromagnetic"}, "notes_on_the_results": {"notes": ["The anisotropy is not settled, since second variation comes out unstable, and self-consistent runs alone aren't made for an order of so low a symmetry. The finest k-mesh has 60 points, with a smearing of 0.05 eV. An unstable response may be the method's fault, or the calculated collinear order may be no minimum.", "The remaining notes are on the crystal's structure and ground state.", "In rougher runs, whose k-points may differ, another magnetic order lies only 2.5 meV per Cr above the one that is given, and has a gap in r²SCAN+U that is about 0.3 eV narrower."]}, "run_times": {"this_calculation": ["r²SCAN single point with force-theorem magnetic anisotropy, stopped by an error, 3 runs (12 atoms, 60 k-points, spin-polarised): 27 to 61 s each on 16 vCPUs (Intel Xeon), summing to 2.0 min.", "r²SCAN single point (12 atoms, 60 k-points, spin-polarised): 56 s on 4 vCPUs (Intel Xeon).", "pymatgen, Ewald sums of magnetic dipoles: 1 s on 4 vCPUs (AMD EPYC).", "Together these used 36 vCPU-minutes."]}}